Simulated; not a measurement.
{"formula": "CaCoOS", "space_group": "P6_3mc", "property": "band gap", "method": {"name": "HSE06, without phonons or spin–orbit coupling", "program": "dft", "known_error": "In our tests on 44 magnetic insulators of 3d metals, HSE06 missed the measured gap, mostly an edge of absorption, by 0.7 eV on average, and was usually too wide."}, "notes": ["Whether the gap is direct is judged in the zone of the magnetic cell, which is 4 times as large as the crystal's primitive cell and folds its bands.", "Excitations within a partly filled d shell can absorb light far below this gap.", "The remaining notes are on the crystal's structure and ground state.", "r²SCAN can choose the wrong magnetic order, or give one to a crystal that really has none."], "caution": "The crystal's structure or ground state is in some doubt; see the notes after the results.", "values": {"band_gap_eV": 3.33, "gap_type": "indirect, but nearly direct", "least_direct_gap_eV": 3.35}, "structure": {"cell": {"a": 3.744, "c": 10.954}, "sites": [["Ca", "2b", "1/3", "2/3", 0], ["Co", "2a", 0, 0, 0.2341], ["O", "2a", 0, 0, 0.0641], ["S", "2b", "1/3", "2/3", 0.307]], "relaxed_in": "r²SCAN", "starting_structure": "a calculated one from the Open Quantum Materials Database"}, "ground_state": {"method": "r²SCAN", "program": "dft", "energy_above_hull_meV_per_atom": 0, "band_gap_eV": 1.3, "magnetic_order": "antiferromagnetic"}, "notes_on_the_results": {"notes": ["The remaining notes are on the crystal's structure and ground state.", "A non-collinear magnetic order, of which none was calculated, is likely to be lower."]}, "run_times": {"this_property": ["HSE06 single point with band energies (32 atoms, 18 k-points, bands at 8 k-points, spin-polarised): 2.4 min on 32 vCPUs (AMD EPYC)."]}}